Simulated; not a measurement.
{"formula": "NH3", "space_group": "P2_13", "property": "orbital make-up of the electronic states", "method": {"name": "r²SCAN+rVV10, with Löwdin's projections of the states", "program": "our DFT code", "known_error": "In our tests on 61 crystals, our DFT code and VASP agreed within 0.05 eV on a centre and 1 point on a share nine times in ten, but another choice of orbitals often changes a share by 10 to 60% of itself, and typically moves a centre by 0.1 eV, or by 0.3 for an early metal's d and 0.7 for a metal's p."}, "notes": ["Our DFT code projects the states on free atoms' orbitals, made orthogonal by Löwdin's method, and our own script averages over energy, so counts and shares are approximate.", "A shell's centre is the mean energy of the middle 80% of its filled states, over all its element's atoms, and its marks are the means around their 10% and 90% points. Its count includes its share of the bonds, so a formally empty shell has one too.", "What a shell has below the lowest energy that is counted, as in the 2s bands of N, O and F, is left out, so its count can be short.", "Energies are from the valence-band top, and states are counted down to −12 eV. A shell may have gaps between its marks, so its centre is a mean and needn't be a level. Weight in a distant band can pull a mark far out, and the centre too.", "The shares of the highest filled and the lowest empty state are means over any states that are degenerate with them. Those within 0.3 eV can differ, since a flatter band nearby can outweigh that state.", "The remaining notes are on the crystal's structure and ground state.", "One of its competing phases is an azide, and r²SCAN makes azides too stable beside N₂. So an azide can seem stable though the real one would release energy by giving off N₂.", "In a crystal of molecules, the gap in r²SCAN+rVV10 was typically 35 to 45% narrower than by G₀W₀ in our tests."], "caution": "Some of these results are doubtful; see the notes after them.", "structure": {"cell": {"a": 4.889}, "sites": [["N", "4a", 0.0338, 0.0338, 0.0338], ["H", "12b", -0.1405, 0.1336, 0.9781]], "relaxed_in": "r²SCAN+rVV10", "starting_structure": "a calculated one from the Materials Project"}, "values": {"filled_shells": {"N 2p": {"electrons_per_atom": 4.4, "centre_eV": -3.43, "lower_mark_eV": -6.0, "upper_mark_eV": -0.2}, "H 1s": {"electrons_per_atom": 0.5, "centre_eV": -5.35, "lower_mark_eV": -6.0, "upper_mark_eV": -4.2}}, "shares_within_0.3_eV_of_the_valence_band_top_percent": {"N 2p": 93, "H 1s": 1, "the rest": 6}, "shares_within_0.3_eV_of_the_conduction_band_bottom_percent": {"H 1s": 57, "N 2p": 2, "the rest": 41}, "shares_of_the_highest_filled_state_percent": {"N 2p": 96, "the rest": 4}, "shares_of_the_lowest_empty_state_percent": {"H 1s": 58, "the rest": 42}}, "ground_state": {"method": "r²SCAN+rVV10", "program": "our DFT code", "energy_above_hull_meV_per_atom": 0, "magnetic_order": "none"}, "notes_on_the_results": {"notes": ["The rest of the states lies in shells that aren't named, such as most elements' outer s, or in no orbital, as between the atoms. At the conduction-band bottom it is so large that the named shells are a poor description.", "The remaining notes are on the crystal's structure and ground state.", "The crystal's relaxation moved far from the starting structure."]}, "run_times": {"this_property": ["Our DFT code, r²SCAN+rVV10 single point with density of states (16 atoms, 5×5×5 k-mesh, 12×12×12 k-mesh for the density of states): 9 s on 16 vCPUs (Intel Xeon)."]}}